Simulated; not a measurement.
{"what": "One Ar atom of 25 eV hits bare amorphous InGaZnO₄, along the normal, as an ion from a plasma would", "aimed_at": "a point 0.1 Å from the highest In atom", "series": "Other records change one of the energy, the projectile, the angle, the aim and the surface.", "method": "Born–Oppenheimer dynamics on r²SCAN forces from plane-wave PAW DFT in VASP, at a cutoff of 400 eV, with the PAW files O_GW_new, Zn_GW, In_d_GW, Ga_d_GW, H_GW and Ar_GW, the Γ point, Gaussian smearing of 0.08 eV and no dipole correction. Our script moved the atoms by velocity Verlet, with a varying time step. The slab was relaxed in r²SCAN, to forces of 0.04 eV/Å, and starts at rest, with no thermal or zero-point motion. The Ar arrives as a neutral atom with 25 eV far from the surface, and stands for an ion that has been neutralised on its way in. The atoms at the slab's back are on weak springs, with friction and a mass of at least 16 daltons, so that they take up the shock as a deep solid would. Atoms over 6.1 Å to the side of the first contact have a weaker friction, which takes up what would have spread sideways, unless the projectile has touched them or they're off their sites. Spin-polarised states are tried as atoms come loose. They're also tried every 70 steps while a bond is broken. From 349 fs on, up to 32 more trials come every four steps while a recoil of B, C, N, O, S, Se, Mo or W that has been torn from its bonds has no moment, or has come back with a high spin (when a lower one is tried), and up to 20 of them every ten steps while a bond is broken and there's no spin. A torn recoil counts as loose. If a trial's state is lower, and the atom or group that gains the moment is loose, that gets the difference back as motion, having been pulled back by too high a state. Otherwise the difference is lost. Whatever comes clear of the slab is taken out of the cell, and its energy is corrected for the rest of its way by calculating it and the slab apart. The run ends 60 fs after the last atom had 1 eV or was on its way out, or at a limit of time or steps. It goes on for up to 510 fs after the hardest collision while a halogen, or a projectile heavier than He, is driven in and most of the energy is potential, since it may then rebound. This one first stopped at 219 fs, and was continued in case a displaced atom had been slow only at its turning point. If a bond has changed, an atom other than H is over 2 Å from its place, or the slab has gained or lost an atom, it's then relaxed with its back held, which is a sudden quench.", "surface": "The slab was cut from a glass that the learned potential PET-MAD-S 1.6 quenched from the melt, and that r²SCAN+rVV10 relaxed to zero stress. Its lower part is held, and carries three split water molecules. That potential placed the water, and annealed the slab, and r²SCAN+rVV10 then chose among several forms. This is one patch of 1.2 nm² of one glass, whose sites differ from each other and from other patches'. For this impact it was repeated sideways, to 2 times the area. The cell is Ga₂₄In₂₄Zn₂₄O₁₀₂H₁₂, over 233 Å², and 11.4 Å thick. Here only 40 atoms count as its back, and the rest are free.", "known_errors": "This is one trajectory, and no yield or mean. The first collision changes smoothly with the aim and the energy, but what leaves and what damage stays can change wholly with a shift of a few tenths of an Å, as a real surface's vibrations would bring. The surface is undamaged, where one under a plasma is soon disordered. The electrons stay in their ground state, so an ion's neutralisation energy and any heating of the electrons are left out. Along the part of its path that lies no more than 1 Å outside the slab, Lindhard and Scharff's formula puts the projectile's loss to them at 0.5 eV (2% of its energy), which is only a rough guide for so slow an atom. The usual cells' sizes and frictions were tested with the learned potential NEP89 and a ZBL repulsion, on 780 impacts of Ar at 25 to 75 eV on 13 surfaces, against cells of about 800 to 1,500 atoms, which for the amorphous ones were wider but no deeper. The projectile's fate was the same in 97%, and the energy that it kept differed by a mean 0.4% of the impact's. Where either cell lost an atom off its top, both lost as many in about 70%. The counts of broken bonds differed by 28% of their mean. This sort of impact hasn't been checked against measurements.", "depths": "Depths count down from the host's top, which is the highest atom of its own elements in the slab at rest, outside any loose molecule, and are negative above that. Bonds are judged by distance.", "first_atoms_near_the_line_of_flight_in_r²SCAN": [{"atom": "O", "depth_Å": 0.0, "off_the_line_by_Å": 1.69, "bonded_to": "1 Ga and 1 In", "its_shortest_bond_Å": 1.78, "Bader_charge_e": -1.15}, {"atom": "In", "depth_Å": 1.18, "off_the_line_by_Å": 0.1, "bonded_to": "4 O", "its_shortest_bond_Å": 1.98, "Bader_charge_e": 1.8}, {"atom": "O", "depth_Å": 0.99, "off_the_line_by_Å": 1.87, "bonded_to": "1 Ga and 1 In", "its_shortest_bond_Å": 1.78, "Bader_charge_e": -1.18}, {"atom": "O", "depth_Å": 2.4, "off_the_line_by_Å": 1.75, "bonded_to": "2 In and 1 Zn", "its_shortest_bond_Å": 1.85, "Bader_charge_e": -1.24}], "outcome_in_r²SCAN": "The Ar is reflected, and keeps 8.32 eV (33.3% of its energy). Nothing else leaves within 541 fs. Once relaxed, atoms of the slab that have moved by over 1 Å: 1 Ga and 2 O (the deepest began 2.6 Å beneath the host's top). The furthest move is 2.79 Å. Bonds between its remaining atoms that are broken: 2 In–O. New ones: 1 Zn–O, 1 In–O and 1 Ga–O (1.97 to 2.15 Å).", "the_trajectory_in_r²SCAN": {"fs": 541, "steps": 202, "the_projectile's_greatest_depth_Å": -0.29, "its_closest_approaches_Å": {"In": 1.59, "O": 1.99}, "what_came_clear": [{"what": "Ar", "through": "the top", "clear_after_fs": 70, "kinetic_energy_far_away_eV": 8.32, "degrees_from_the_normal": 33, "turned_by_degrees": 147, "cost_of_the_rest_of_its_way_when_taken_out_eV": 0.02}], "greatest_kinetic_energy_of_one_of_the_slab's_atoms_eV": {"O": {"in_the_trajectory": 2.03, "from_a_head-on_collision_of_two_free_atoms": 20.42}, "In": {"in_the_trajectory": 12.04, "from_a_head-on_collision_of_two_free_atoms": 19.15}, "Ga": {"in_the_trajectory": 1.16, "from_a_head-on_collision_of_two_free_atoms": 23.16}, "Zn": {"in_the_trajectory": 0.52, "from_a_head-on_collision_of_two_free_atoms": 23.54}}, "where_the_energy_is_at_the_end_eV": {"the_motion_of_all_that_left": 8.32, "the_motion_of_all_that_stayed": 4.48, "potential_energy": 6.11, "taken_up_by_friction": 5.63, "lost_by_the_total's_error": 0.45}, "some_steps": {"columns": ["fs", "the projectile's depth, Å", "its kinetic energy, eV", "its nearest atom, Å", "the slab's kinetic energy, eV", "the potential energy, eV"], "rows": [[1.2, -2.92, 25.03, "O 3.38", 0.0, -0.03], [7.1, -2.27, 24.95, "O 2.83", 0.0, 0.03], [13.0, -1.62, 24.33, "O 2.36", 0.01, 0.63], [19.1, -0.97, 21.18, "O 2.04", 0.24, 3.53], [27.8, -0.32, 2.7, "In 1.59", 4.39, 18.04], [41.4, -0.72, 7.65, "O 2.41", 13.08, 4.42], [51.9, -1.25, 8.24, "O 2.69", 11.03, 5.89], [62.1, -1.8, 8.35, "O 3.19", 10.8, 5.99], [102.9, null, null, null, 7.9, 8.88], [522.6, null, null, null, 4.3, 6.61]]}}, "the_hardest_collision": {"about": "The step with the greatest force on the projectile, before anything had left. Its potential energy counts from the slab at rest and the projectile far away, and is a single point in each method on r²SCAN's structures.", "fs": 27.8, "depth_Å": -0.32, "nearest_atom": "In", "distance_Å": 1.59, "r²SCAN_force_eV_per_Å": 63.5, "the_projectile's_kinetic_energy_eV": 2.7, "potential_energy_eV": {"r²SCAN": 18.04, "r²SCAN+rVV10": 17.9, "PBEsol": 17.31, "RPBE": 18.79}, "the_methods'_spread": "1.48 eV, which is 6% of the impact's energy", "potential_energy_in_tests_eV": {"r²SCAN with a cutoff of 600 eV": 17.98}}, "afterwards": {"about": "The slab was relaxed in r²SCAN to forces of 0.04 eV/Å, which can leave a few tenths of an eV of strain. The lasting energy is that of this slab, and of each atom or group that was taken out, relaxed and at rest, over the untouched slab's and the free projectile's. The other methods' are single points on r²SCAN's structures.", "lasting_energy_eV (negative is downhill)": {"r²SCAN": 0.91, "r²SCAN+rVV10": 0.7, "PBEsol": 0.85, "RPBE": 2.06}, "methods_on_its_sign": "they agree", "starting_places_with_no_like_atom_within_1_Å": "1 Ga and 2 O", "the_furthest_moves_of_over_1_Å": ["O from -1.50 0.78 0.00 to -1.87 0.68 -2.76", "Ga from -2.11 1.94 -1.21 to -2.32 2.46 -2.88", "O from -0.84 1.59 -2.60 to -0.48 2.94 -2.81"]}, "starting_structure": {"about": "36 atoms at and beneath the first contact, relaxed in r²SCAN. All places are in Cartesian Å, with x and y from the aim, and z from the host's top. The line of flight crosses x = y = 0 at z = -1.18.", "cell": [[-10.511, 10.751, 0.0], [-11.147, -10.751, 0.0], [0.0, 0.0, 25.4]], "r²SCAN_gap_on_these_k-points_eV": 2.0, "atoms": ["O -1.50 0.78 0.00", "O -2.44 3.76 -0.95", "O 1.87 0.12 -0.99", "In -0.09 -0.03 -1.18", "Ga -2.11 1.94 -1.21", "Ga -4.30 3.71 -1.34", "O -4.01 1.84 -1.58", "Zn -1.23 4.95 -1.62", "Zn -1.54 -5.81 -1.62", "O 0.15 -5.13 -1.79", "O 0.47 5.62 -1.79", "O -3.46 -1.15 -2.03", "Zn -3.85 -2.99 -2.03", "O -0.68 -1.61 -2.40", "Ga -4.58 0.28 -2.41", "Zn -0.43 -3.44 -2.44", "O 4.51 -0.21 -2.57", "Ga 2.65 0.15 -2.59", "O -0.84 1.59 -2.60", "O -2.51 -4.27 -2.61", "Zn 1.52 -5.41 -3.12", "O 2.31 -1.43 -3.59", "In 4.35 -1.93 -3.80", "In -2.19 -1.06 -3.81", "O 2.20 1.46 -3.82", "O -3.83 0.30 -4.15", "O 0.50 -3.59 -4.20", "In 0.30 2.25 -4.23", "O 1.17 4.19 -4.57", "Ga 0.88 -1.83 -4.69", "O -2.85 -2.80 -4.96", "O -0.53 -0.60 -5.02", "Zn 3.63 1.45 -5.13", "O -2.43 2.41 -5.27", "O 0.16 2.05 -6.28", "In -1.46 0.74 -6.59"]}, "run_times": ["r²SCAN relaxation in VASP, 2 runs (186 atoms): 4,363 to 9,011 s each on 32 vCPUs (AMD EPYC).", "single points of a free atom or molecule in VASP, in several spin states (r²SCAN), 2 runs (1 atoms): 32 to 34 s each on 16 vCPUs (AMD EPYC, Intel Xeon).", "a leg of a r²SCAN trajectory in VASP, 14 runs (187 atoms): 4,252 to 10,022 s each on 32 vCPUs (AMD EPYC, Intel Xeon).", "r²SCAN relaxation in VASP, after an impact, 3 runs (186 atoms): 7,646 to 16,651 s each on 32 vCPUs (AMD EPYC, Intel Xeon).", "single points in VASP (r²SCAN, r²SCAN+rVV10, PBEsol, RPBE), 3 runs (186 to 187 atoms): 1,738 to 2,349 s each on 32 vCPUs (AMD EPYC, Intel Xeon).", "single points of a free atom or molecule in VASP, in several spin states (r²SCAN, r²SCAN+rVV10, PBEsol, RPBE) (1 atoms): 54 s on 16 vCPUs (AMD EPYC).", "r²SCAN single point in VASP, with Bader's charges by critic2 (186 atoms): 1,355 s on 32 vCPUs (AMD EPYC).", "single point in VASP (r²SCAN), 2 runs (186 to 187 atoms): 1,698 to 2,735 s each on 32 vCPUs (AMD EPYC)."]}